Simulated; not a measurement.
{"formula": "NiTa2O6", "space_group": "P4_2/mnm", "property": "relaxed structure and ground state", "method": {"name": "r²SCAN+U (U = 2.4 eV on Ni)", "program": "dft", "spin_orbit_shift_from": {"band gap": "r²SCAN+U+SOC", "formation energy": "r²SCAN+U+SOC"}, "in_general": "The crystal is relaxed with density functional theory in a plane-wave PAW code, using r²SCAN+U, with spin. That is r²SCAN, a meta-GGA functional, with Dudarev's U of 1.4 eV on Ti, 1 eV on V, 1 eV on Cr, 1.7 eV on Mn, 2.5 eV on Fe, 2.3 eV on Co, 2.4 eV on Ni, 2.7 eV on Mo and 3 eV on W. DFT starts from a learned potential's guess (PET-MAD or PET-OMat) where that lies near the starting structure, and from the starting structure too where the guess goes far. A few collinear magnetic orders are tried wherever a moment survives, and the relaxation keeps the starting symmetry unless such an order, or an order of the orbitals, lowers it. All this is at 0 K, for perfectly ordered crystals, without zero-point energy, spin–orbit coupling or long-range dispersion forces. Each U acts on the metal's d orbitals, made orthogonal to its neighbours' orbitals. Shinagawa et al. fitted the values to oxides' enthalpies and cathodes' voltages (2026, arXiv:2611.35542), and we refitted V's and Fe's to measured enthalpies, since theirs act on other orbitals and are too strong on these. With a U the d electrons can settle in several states. So where a magnetic ion's electrons have a choice of orbitals, or a magnet has little or no gap, the DFT code searches for the lowest state within the cell. Where its orbitals have less symmetry than the crystal, the atoms are free to follow. Bonding puts some charge into orbitals that are formally empty, most often under 0.4 of an electron for each orbital and spin, but up to about 0.75 in those that point at the anions around trivalent or tetravalent Mn or Ni. So a d shell's printed occupations add up to more than its ion's count, by about 0.3 for a divalent ion in an oxide, 1 for a trivalent one, 2 for a tetravalent one, and 2 to 4.5 where it is formally empty.", "caveats": ["The reference energies of O₂, F₂, Cl₂ and each metal with a U, and most values of U, were fitted to measured formation enthalpies, which may have included this crystal's."]}, "structure": {"cell": {"a": 4.73, "c": 9.114}, "sites": [["Ni", "2a", 0, 0, 0], ["Ta", "4e", 0, 0, 0.3314], ["O", "4f", 0.31, 0.31, 0], ["O", "8j", 0.2971, 0.2971, 0.3255]], "relaxed_in": "r²SCAN+U (U = 2.4 eV on Ni)", "starting_structure": "a measured one from the Crystallography Open Database", "before_relaxation": {"space_group": "P4_2/mnm", "cell": {"a": 4.722, "c": 9.15}, "sites": [["Ni", "2a", 0, 0, 0], ["Ta", "4e", 0, 0, 0.3316], ["O", "4f", 0.307, 0.307, 0], ["O", "8j", 0.297, 0.297, 0.327]]}}, "values": {"volume_Å3_per_atom": 11.33, "density_g_per_cm3": 8.41, "formation_energy_eV_per_atom": -2.795, "band_gap_eV": 3.37, "least_direct_gap_eV": 3.47, "formation_energy_with_spin_orbit_eV_per_atom": -2.791, "band_gap_with_spin_orbit_eV": 3.37, "magnetic_order": "antiferromagnetic", "net_spin_moment_μB_per_formula_unit": 0.0, "largest_atomic_spin_moment_μB": 1.71}, "measured": ["Measured at an unlisted temperature: a = 4.722 Å and c = 9.150 Å (Müller-Buschbaum and Wichmann, Zeitschrift für anorganische und allgemeine Chemie, 1986; COD 2002356). The relaxed volume is 0.1% smaller. In the measured cell, the relaxed fractional coordinates put every atom within 0.02 Å of its measured place."], "notes_on_the_results": {"notes": ["Relaxed NiTa₂O₆: space group P4_2/mnm, 18 atoms in the primitive cell, 11.33 Å³ per atom, 8.41 g/cm³", "Neighbours: Ni has 6 O (2 at 2.07 and 4 at 2.09 Å) [NiO₆ octahedron, angles 81 to 99°]. Ta has 6 O (2 at 1.97 and 4 at 1.99 Å) [TaO₆ octahedron, angles 79 to 97°]. O1 has 2 Ta at 1.99 Å and 1 Ni at 2.07 Å. O2 has 2 Ta at 1.97 and 1.99 Å and 1 Ni at 2.09 Å. The shortest Ni–Ta distance is 3.02 Å and Ta–Ta 3.07 Å.", "Formation energy: −2.795 eV per atom, from Ni's fitted energy, bcc Ta (space group Im-3m) and O₂'s fitted energy.", "Magnetism: antiferromagnetic, with no net moment. Spins are opposed in half of the Ni–Ni pairs at 4.73 Å and in half at 5.65 Å. The spins form (100) layers 2.4 Å apart, two up and two down. The moments within atomic spheres, whose radii are about 0.4 of each atom's shortest bond and so grow with it, are Ni ±1.71, O2 ±0.03 μB.", "This is the lowest state found from six collinear starts. On the structure relaxed from parallel spins, rougher runs with fewer k-points give the states these energies in meV per Ni, by the share of Ni–Ni pairs that are opposed: this order (half at 4.73 Å and half at 5.65 Å), −3.8; parallel, 0; all at 4.73 Å and half at 5.65 Å, +0.1; none at 4.73 Å and half at 5.65 Å, +0.1. With the full k-points, and relaxed only where that promised a gain, this state lies 3.8 meV per Ni below parallel spins. Relaxing this order promised next to no gain, so its structure is the one to which the parallel start relaxed. The list leaves out further states, from +0.3 up.", "Occupations of the d shells' natural orbitals, out of 1 for each spin, with U = 2.4 eV on Ni: Ni, majority 1.00 × 3, 0.99 × 2 and minority 1.00 × 2, 0.99, 0.14, 0.13.", "Band gap (r²SCAN+U): 3.37 eV, indirect. The least direct gap is 3.47 eV. That is in the zone of the magnetic cell, which is twice as large as the crystal's primitive cell and folds its bands.", "Band gap in r²SCAN+U, with spin–orbit coupling: 3.37 eV, against 3.37 eV without it.", "Spin moments in μB with the coupling (and without it, on the same k-mesh), given without their signs, and started from the ground state's own along c: Ni 1.71 (1.71). Orbital moments aren't counted.", "In r²SCAN+U the coupling raises the formation energy by 0.004 eV per atom, to −2.791."]}, "run_times": {"this_calculation": ["r²SCAN+U single point, 9 runs: from 11 s (18 atoms, 36 k-points, light settings) to 89 s (36 atoms, 24 k-points, spin-polarised) on 4 vCPUs (AMD EPYC), summing to 6.9 min.", "r²SCAN+U single point, 4 runs (spin-polarised): from 9 s (36 atoms, 3×3×3 k-mesh, light settings) to 40 s (36 atoms, 96 k-points) on 16 vCPUs (AMD EPYC), summing to 79 s.", "r²SCAN+U relaxation (18 atoms, 75 k-points, spin-polarised, 7 steps): 35 s on 16 vCPUs (AMD EPYC).", "r²SCAN+U single point with band energies, 2 runs (36 atoms, 96 k-points, spin-polarised): 86 s (bands at 54 k-points) and 1.8 min (bands at 15 k-points) on 16 vCPUs (AMD EPYC).", "r²SCAN+U+SOC single point with band energies (36 atoms, 24 k-points, bands at 13 k-points): 3.8 min on 16 vCPUs (AMD EPYC).", "Together these used 2.9 vCPU-hours."]}}